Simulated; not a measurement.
{"formula": "CaSi2B2O8", "space_group": "Pnma", "property": "relaxed structure and ground state", "method": {"name": "HSEsol", "program": "dft", "in_general": "The crystal is relaxed with density functional theory in a plane-wave PAW code, using HSEsol, a hybrid of PBEsol with a quarter of exact exchange at short range, with spin. DFT starts from a learned potential's guess (PET-MAD or PET-OMat) where that lies near the starting structure, and from the starting structure too where the guess goes far. A few collinear magnetic orders are tried wherever a moment survives, and the relaxation keeps the starting symmetry unless such an order lowers it. All this is at 0 K, for perfectly ordered crystals, without zero-point energy, spin–orbit coupling, a Hubbard U or long-range dispersion forces. Here r²SCAN relaxes each crystal first and searches its magnetic orders. HSEsol then relaxes it again on a coarser k-mesh, and its energy is corrected to the usual mesh by the change that r²SCAN shows between the two. In HSE06, where we tested it, that leaves an error of about 2 meV per atom in an insulator, and up to 20 in a metal. Where both functionals give a crystal no moments and a gap of over 0.15 eV, and r²SCAN shows that the coarser mesh displaces its structure, that is corrected in the same way.", "caveats": ["HSEsol keeps HSE06's screening length, which HSE06's authors chose partly by its agreement with 13 solids' measured band gaps, and this crystal may have been among them."]}, "values": {"volume_Å3_per_atom": 10.31, "density_g_per_cm3": 3.05, "formation_energy_eV_per_atom": -2.974, "band_gap_eV": 7.65, "least_direct_gap_eV": 7.65, "magnetic_order": "none"}, "structure": {"cell": {"a": 7.998, "b": 7.687, "c": 8.718}, "sites": [["Ca", "4c", 0.1148, 0.25, 0.0764], ["Si", "8d", 0.0528, 0.0552, 0.6923], ["B", "8d", 0.2421, 0.0794, 0.4193], ["O", "4c", 0.3172, 0.25, 0.4292], ["O", "4c", 0.4858, 0.25, 0.8369], ["O", "8d", 0.1016, 0.079, 0.3135], ["O", "8d", 0.1262, 0.0423, 0.8651], ["O", "8d", 0.193, 0.0028, 0.5675]], "relaxed_in": "HSEsol", "starting_structure": "a measured one from the Crystallography Open Database", "before_relaxation": {"space_group": "Pnma", "cell": {"a": 8.037, "b": 7.722, "c": 8.757}, "sites": [["Ca", "4c", 0.1145, 0.25, 0.0765], ["Si", "8d", 0.0533, 0.0557, 0.6925], ["B", "8d", 0.2411, 0.0794, 0.4192], ["O", "4c", 0.3162, 0.25, 0.4282], ["O", "4c", 0.4863, 0.25, 0.836], ["O", "8d", 0.1004, 0.0782, 0.3135], ["O", "8d", 0.1263, 0.0423, 0.865], ["O", "8d", 0.1929, 0.0032, 0.568]]}}, "measured": ["Measured at 298 K: a = 8.037 Å, b = 7.722 Å and c = 8.757 Å (Sugiyama and Takéuchi, Zeitschrift für Kristallographie 173, 293, 1985; COD 9011472). The relaxed volume is 1.4% smaller. In the measured cell, the relaxed fractional coordinates put every atom within 0.02 Å of its measured place."], "notes_on_the_results": {"notes": ["Relaxed CaSi₂B₂O₈: space group Pnma, 52 atoms in the primitive cell, 10.31 Å³ per atom, 3.05 g/cm³", "Neighbours: Ca has 7 O at 2.38 to 2.48 Å [2 more O at 3.00 Å]. Si has 4 O (3 at 1.61 and 1 at 1.62 Å) [SiO₄ tetrahedron]. B has 4 O (2 at 1.45, 1 at 1.47 and 1 at 1.49 Å). O1 has 2 B at 1.45 Å (130° apart) and 1 Ca at 2.38 Å. O2 has 2 Si at 1.61 Å (137° apart). O3, O4 and O5 have 1 B at 1.45 to 1.49 Å, 1 Si at 1.61 to 1.62 Å (B–O–Si 126 to 133°) and 1 Ca at 2.44 to 2.48 Å. The shortest Si–Si distance is 2.99 Å and Ca–Si 3.37 Å.", "Formation energy: −2.974 eV per atom, from fcc Ca (space group Fm-3m), Si (space group Fd-3m), α-rhombohedral B (space group R-3m) and O₂ molecules.", "Magnetism: no moments.", "r²SCAN had relaxed the crystal to 10.49 Å³ per atom.", "Band gap (HSEsol): 7.65 eV, direct, at Γ. On this structure r²SCAN's gap is 6.59 eV, and direct."]}, "run_times": {"this_calculation": ["The learned potential PET-MAD, first guess at the structure, which DFT may not use (52 atoms): 14 s on 4 vCPUs (Intel Xeon).", "r²SCAN single point, 2 runs (52 atoms): 9 s (8 k-points) and 71 s (3×3×3 k-mesh, spin-polarised) on 4 vCPUs.", "r²SCAN single point, 2 runs (52 atoms, 96 k-points): 20 to 22 s each on 16 vCPUs.", "r²SCAN relaxation (52 atoms, 3×3×3 k-mesh, 6 steps): 4 s on one H100 GPU.", "HSEsol relaxation (52 atoms, 8 k-points, 6 steps): 17 min on 16 vCPUs (Intel Xeon).", "r²SCAN single point with band energies, 2 runs (52 atoms, 3×3×3 k-mesh): 7 s (bands at 4 k-points) and 19 s (bands at 42 k-points) on 16 vCPUs (AMD EPYC).", "HSEsol single point (52 atoms, 3×3×3 k-mesh): 2.3 min on 16 vCPUs (AMD EPYC).", "Together these used 5.5 vCPU-hours and 4 s of an H100."]}}